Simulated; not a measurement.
{"material": "amorphous SiO₂/largely crystalline HfO₂ with an oxide layer of 50% Ag and 50% Sr, at 10.9×10¹⁴ cations/cm²", "family": "thinner and thicker dipole layers between amorphous silica and largely crystalline hafnia", "design": {"dopant": "Ag", "codopant": "Sr", "share": 50, "cations": 12}, "added_cations_1e14_per_cm2": {"Ag": 5.44, "Sr": 5.44}, "method": "Learned potentials made this structure. NEP89 quenched the two films, and PET-MAD relaxed them, and then, with every mass set to 25 u, melted the middle of the stack at 5000 K, held it at 3200 K for 4.5 ps, cooled it to 1400 K in 9 ps and then to 100 K, and relaxed it. r²SCAN at 500 eV (PAW, Γ point, dipole correction) then relaxed it for up to 12 steps, towards 0.12 eV/Å. Atoms tagged 0 stayed where the potentials put them, and those tagged 2 moved as one body. The undoped stacks' and crystalline oxides' values were calculated beforehand in the DFT code, with the same PAW files. A threshold shift is the vacuum step of a blank, which is the same stack with a layer of HfO₂, less this stack's. The blank's layer has as many cations as this one. What HSE06 adds to the blank is taken from a blank with eight. No cell was tested for whether bonds still join the silica to the hafnia.", "check_against_measurements": "At this dose the method failed its check. With La, Al and Y, mean shifts from the blank were 0.37 V off, where predicting no shift gives 0.29, though the three came out in the measured order. From the stack with no layer, which wasn't the check's zero, they were 0.20 V off. The measured values were interpolated or scaled from other doses, and the other elements and quantities are unchecked at this one. No measured shift was compared for Ag. Measured with Sr alone, in other stacks: the most negative of five caps of unknown dose (Kirsch et al., Applied Physics Letters, 2008), whose shifts were 0.25 to 0.6 V in size (Sivasubramani et al., VLSI Symposium 2007).", "limits": "There is no silicon channel, gate metal or fixed charge, and the layer was put at the interface by hand. The potentials have no explicit long-range electrostatics. PET-MAD's energies favour large dipoles more than r²SCAN's do, so it probably exaggerates differences between layers. The slab's free faces can set its gap. The melt's height is fixed by an assumed volume for each oxide, which the added thickness mostly repeats.", "note": "This is one small glass. Its step scatters from glass to glass by 0.6 to 1.2 V, depending on the layer, so only the mean of many is a prediction. A state's shares are as the DFT code divides it among the atoms, and another division would give other shares.", "zero_of_the_shifts": "The blank only adds HfO₂ to HfO₂, which should shift nothing, yet its vacuum step lies 0.41 ± 0.05 V from that of the stack with no layer, for an unknown cause. So the zero of these shifts is unsure by about that much, and those from the blank were mostly more negative than the measured ones.", "threshold_shift_of_all_cells_V": {"mean": -1.502, "standard_error": 0.084, "cells": 121, "mean_from_the_stack_with_no_layer": -1.075}, "r2SCAN": {"vacuum_step_hafnia_less_silica_eV": -0.943, "slab_gap_eV": 1.907, "highest_filled_state_shares": {"O": 0.69, "Si": 0.02, "Hf": 0.01, "Ag": 0.28, "Sr": 0.0}, "lowest_empty_state_shares": {"O": 0.41, "Si": 0.02, "Hf": 0.06, "Ag": 0.49, "Sr": 0.03}, "threshold_shift_V": -0.917, "largest_force_left_eV_per_angstrom": 0.15, "dopants": {"Ag": {"effective_coordination_number": 2.6, "oxygen_bond_angstrom": 2.228, "share_of_its_oxygens_on_Si": 0.47, "share_of_its_oxygens_on_Hf": 0.6}, "Sr": {"effective_coordination_number": 5.54, "oxygen_bond_angstrom": 2.557, "share_of_its_oxygens_on_Si": 0.22, "share_of_its_oxygens_on_Hf": 0.78}}, "Si_O_Si_bridges": 44, "oxygens_on_one_Si": 8, "O_O_bonds": 0}, "structure_from_the_learned_potentials": {"cell_angstrom": [10.5, 10.5, 30.0], "elements": "O Si O O O O Si O O O Si O O Si O O Si Si Si O O Si O O O Si Si O Si O O O Si O O Si Si O O Si O Si O Si O O O O Si Si O O Si O O Si O O Si O O O O O O O Si O O O Si O O O Hf O O O O O Hf O O Hf O O Hf O O O Hf O O O Hf O O O Hf O Hf O O O O O O O O O O O Hf O O Hf Hf Hf O O Hf O O Hf Hf Hf Hf Hf Hf Hf O O O Hf Hf Hf O O O O O O Hf O Ag Ag O Sr O Sr Ag O Ag Sr O Sr Sr O O O Ag O Ag Sr O", "tags": "010010001011001101110100101100110100100110001000000100100001011101101111112212221112112212212112212111222112122222112122222121222111111121111212111111111111111111111", "positions_angstrom": [[7.891, 5.193, 6.603], [8.389, 2.003, 11.605], [6.822, 0.282, 8.333], [1.609, 0.13, 8.284], [2.075, 1.557, 10.426], [0.536, 1.276, 6.162], [8.693, 3.921, 7.268], [8.406, 7.182, 8.305], [3.516, 9.266, 12.04], [0.491, 7.145, 8.197], [9.607, 4.476, 10.21], [7.741, 1.774, 10.159], [2.058, 3.404, 5.654], [9.74, 7.282, 9.243], [9.734, 6.13, 10.411], [6.847, 8.58, 10.121], [4.563, 2.6, 8.542], [2.079, 8.663, 11.588], [1.717, 4.686, 11.335], [8.948, 3.599, 11.458], [5.439, 8.671, 8.037], [10.127, 10.249, 10.592], [3.94, 5.146, 5.515], [1.858, 6.798, 5.924], [2.739, 5.414, 10.288], [4.308, 0.776, 6.213], [7.848, 2.622, 14.423], [1.022, 9.933, 11.347], [6.03, 9.64, 9.187], [7.02, 7.79, 6.13], [5.898, 9.999, 12.865], [4.03, 1.291, 12.228], [7.302, 1.797, 8.599], [9.703, 8.796, 9.963], [4.41, 7.724, 5.769], [0.564, 7.515, 6.601], [6.398, 7.062, 10.67], [9.622, 7.086, 5.973], [4.414, 2.258, 5.465], [3.236, 2.274, 11.254], [9.307, 0.603, 11.798], [1.221, 1.483, 9.086], [6.127, 2.892, 8.64], [3.434, 6.524, 6.251], [7.463, 4.212, 14.413], [3.928, 3.719, 7.587], [5.436, 10.142, 5.856], [4.317, 1.161, 7.805], [8.194, 6.815, 6.724], [3.628, 3.622, 5.999], [8.135, 2.38, 7.315], [1.468, 8.029, 12.912], [0.884, 2.815, 6.583], [3.536, 6.479, 7.861], [10.216, 1.014, 9.533], [1.424, 10.497, 6.662], [8.848, 4.271, 8.828], [2.868, 0.084, 5.925], [5.616, 8.594, 6.42], [0.64, 3.978, 10.294], [0.703, 9.109, 6.343], [9.417, 2.202, 14.473], [2.637, 3.517, 12.064], [5.068, 10.426, 10.25], [10.112, 3.799, 6.494], [4.193, 2.845, 10.089], [3.367, 6.728, 9.547], [1.507, 2.741, 8.099], [4.768, 7.039, 10.286], [7.029, 5.746, 10.032], [4.72, 10.328, 11.861], [2.333, 7.904, 10.139], [8.775, 6.321, 15.435], [2.498, 7.619, 16.665], [10.094, 0.766, 23.006], [8.347, 10.15, 22.719], [0.275, 9.96, 18.679], [6.595, 9.828, 24.531], [8.345, 7.426, 22.527], [8.342, 2.176, 22.52], [3.698, 0.624, 17.237], [2.786, 9.901, 18.559], [8.003, 1.829, 18.658], [4.844, 8.68, 24.108], [10.324, 5.68, 20.923], [2.205, 1.972, 18.071], [1.343, 8.682, 24.112], [1.343, 4.903, 22.722], [8.79, 6.522, 18.933], [4.843, 10.151, 22.716], [8.343, 3.427, 24.106], [7.122, 4.368, 17.331], [8.344, 4.901, 22.719], [4.93, 7.431, 19.114], [1.29, 9.233, 17.029], [3.095, 2.135, 24.475], [3.098, 7.386, 24.484], [5.185, 1.065, 18.671], [6.594, 6.015, 23.01], [3.048, 0.817, 20.823], [4.498, 7.506, 17.055], [2.174, 0.111, 15.934], [4.842, 4.902, 22.72], [6.59, 7.387, 24.479], [6.593, 2.135, 24.473], [3.379, 3.612, 20.07], [2.132, 4.388, 15.72], [4.84, 7.427, 22.524], [3.04, 6.049, 20.853], [4.842, 2.176, 22.519], [10.09, 2.134, 24.478], [1.343, 10.152, 22.719], [3.093, 0.766, 23.004], [1.34, 7.429, 22.529], [5.078, 6.465, 15.377], [8.221, 0.524, 20.081], [8.345, 8.679, 24.11], [2.832, 3.88, 17.43], [3.092, 9.828, 24.532], [1.34, 2.179, 22.522], [4.842, 3.427, 24.105], [10.095, 9.826, 24.535], [10.091, 7.384, 24.488], [1.393, 4.534, 20.389], [10.093, 6.017, 23.013], [1.291, 1.022, 19.638], [1.342, 3.429, 24.108], [6.596, 0.764, 23.004], [3.092, 6.017, 23.012], [7.102, 7.379, 19.193], [10.061, 0.481, 20.883], [4.208, 5.336, 17.894], [1.394, 4.977, 18.465], [6.398, 2.536, 17.57], [4.669, 5.323, 19.857], [4.752, 2.042, 20.371], [6.593, 4.575, 24.533], [5.881, 3.538, 19.582], [6.508, 5.986, 20.652], [0.452, 2.838, 19.984], [10.307, 9.166, 15.753], [10.093, 4.574, 24.535], [6.997, 5.631, 15.848], [3.092, 4.575, 24.535], [5.966, 4.169, 11.015], [5.725, 7.954, 13.833], [7.408, 2.088, 12.887], [10.119, 8.09, 20.364], [4.789, 9.467, 16.659], [3.737, 8.795, 20.624], [5.998, 10.432, 15.041], [4.438, 2.603, 16.803], [8.396, 8.531, 16.363], [9.025, 5.988, 13.008], [0.979, 5.387, 12.547], [8.421, 4.264, 20.013], [0.45, 0.067, 13.989], [6.842, 6.974, 12.241], [6.699, 7.317, 17.206], [7.85, 9.133, 19.707], [10.231, 5.797, 17.103], [6.482, 0.938, 20.95], [0.424, 3.421, 15.166], [2.438, 6.362, 14.346], [7.026, 1.924, 15.673]]}, "structure_after_r2SCAN": {"cell_angstrom": [10.5, 10.5, 30.0], "elements": "O Si O O O O Si O O O Si O O Si O O Si Si Si O O Si O O O Si Si O Si O O O Si O O Si Si O O Si O Si O Si O O O O Si Si O O Si O O Si O O Si O O O O O O O Si O O O Si O O O Hf O O O O O Hf O O Hf O O Hf O O O Hf O O O Hf O O O Hf O Hf O O O O O O O O O O O Hf O O Hf Hf Hf O O Hf O O Hf Hf Hf Hf Hf Hf Hf O O O Hf Hf Hf O O O O O O Hf O Ag Ag O Sr O Sr Ag O Ag Sr O Sr Sr O O O Ag O Ag Sr O", "tags": "010010001011001101110100101100110100100110001000000100100001011101101111112212221112112212212112212111222112122222112122222121222111111121111212111111111111111111111", "positions_angstrom": [[7.891, 5.193, 6.603], [8.401, 1.999, 11.546], [6.822, 0.282, 8.333], [1.609, 0.13, 8.284], [2.027, 1.619, 10.445], [0.536, 1.276, 6.162], [8.693, 3.921, 7.268], [8.406, 7.182, 8.305], [3.46, 9.274, 12.064], [0.491, 7.145, 8.197], [9.621, 4.481, 10.207], [7.76, 1.731, 10.122], [2.058, 3.404, 5.654], [9.74, 7.282, 9.243], [9.706, 6.137, 10.403], [6.886, 8.6, 10.084], [4.563, 2.6, 8.542], [2.072, 8.714, 11.431], [1.714, 4.715, 11.289], [9.03, 3.522, 11.393], [5.439, 8.671, 8.037], [10.114, 10.263, 10.551], [3.94, 5.146, 5.515], [1.858, 6.798, 5.924], [2.742, 5.547, 10.341], [4.308, 0.776, 6.213], [7.812, 2.793, 14.155], [1.037, 10.004, 11.268], [6.03, 9.64, 9.187], [7.02, 7.79, 6.13], [5.92, 10.051, 12.732], [3.984, 1.291, 12.201], [7.302, 1.797, 8.599], [9.707, 8.773, 10.004], [4.41, 7.724, 5.769], [0.564, 7.515, 6.601], [6.439, 7.071, 10.635], [9.622, 7.086, 5.973], [4.414, 2.258, 5.465], [3.235, 2.312, 11.233], [9.291, 0.584, 11.763], [1.221, 1.483, 9.086], [6.127, 2.892, 8.64], [3.434, 6.524, 6.251], [7.309, 4.327, 14.104], [3.928, 3.719, 7.587], [5.436, 10.142, 5.856], [4.317, 1.161, 7.805], [8.194, 6.815, 6.724], [3.628, 3.622, 5.999], [8.135, 2.38, 7.315], [1.347, 7.899, 12.574], [0.884, 2.815, 6.583], [3.536, 6.479, 7.861], [10.2, 1.016, 9.489], [1.424, 10.497, 6.662], [8.848, 4.271, 8.828], [2.868, 0.084, 5.925], [5.616, 8.594, 6.42], [0.677, 4.048, 10.201], [0.703, 9.109, 6.343], [9.4, 2.47, 14.099], [2.649, 3.566, 12.032], [4.994, 10.389, 10.203], [10.112, 3.799, 6.494], [4.186, 2.858, 10.073], [3.416, 6.797, 9.524], [1.507, 2.741, 8.099], [4.776, 7.132, 10.34], [6.897, 5.717, 9.939], [4.674, 10.335, 11.817], [2.408, 8.051, 9.966], [8.853, 6.453, 15.147], [2.509, 7.779, 16.212], [10.081, 0.958, 22.535], [8.334, 10.342, 22.248], [0.24, 10.133, 18.159], [6.582, 10.02, 24.06], [8.332, 7.618, 22.056], [8.329, 2.369, 22.048], [3.71, 0.79, 16.805], [2.732, 10.079, 18.115], [8.008, 2.048, 18.285], [4.83, 8.873, 23.637], [10.321, 5.863, 20.451], [2.198, 2.145, 17.607], [1.33, 8.874, 23.64], [1.33, 5.096, 22.25], [8.772, 6.759, 18.499], [4.83, 10.343, 22.245], [8.33, 3.62, 23.634], [7.127, 4.586, 16.987], [8.331, 5.094, 22.248], [4.918, 7.623, 18.702], [1.29, 9.384, 16.549], [3.082, 2.327, 24.004], [3.085, 7.579, 24.013], [5.171, 1.236, 18.249], [6.581, 6.207, 22.539], [3.015, 1.001, 20.355], [4.497, 7.647, 16.66], [2.188, 0.282, 15.498], [4.828, 5.095, 22.249], [6.577, 7.579, 24.008], [6.58, 2.328, 24.002], [3.364, 3.796, 19.633], [2.235, 4.546, 15.276], [4.827, 7.62, 22.053], [3.019, 6.244, 20.394], [4.828, 2.369, 22.048], [10.077, 2.326, 24.007], [1.33, 10.344, 22.247], [3.08, 0.958, 22.533], [1.327, 7.622, 22.058], [5.069, 6.529, 15.031], [8.212, 0.721, 19.673], [8.332, 8.872, 23.639], [2.859, 4.038, 16.998], [3.079, 10.02, 24.06], [1.327, 2.371, 22.05], [4.829, 3.62, 23.634], [10.082, 10.019, 24.064], [10.078, 7.577, 24.016], [1.385, 4.694, 19.944], [10.08, 6.21, 22.542], [1.263, 1.184, 19.145], [1.329, 3.622, 23.636], [6.582, 0.957, 22.532], [3.079, 6.21, 22.541], [7.088, 7.598, 18.759], [10.076, 0.646, 20.416], [4.214, 5.513, 17.497], [1.42, 5.153, 18.025], [6.385, 2.751, 17.236], [4.669, 5.503, 19.446], [4.716, 2.209, 19.937], [6.58, 4.768, 24.062], [5.858, 3.713, 19.179], [6.51, 6.178, 20.216], [0.436, 3.016, 19.504], [10.304, 9.38, 15.241], [10.08, 4.767, 24.064], [7.042, 5.793, 15.462], [3.078, 4.768, 24.064], [6.212, 4.171, 11.269], [5.869, 8.085, 13.697], [7.288, 2.124, 12.712], [10.112, 8.28, 19.888], [4.744, 9.618, 16.262], [3.646, 8.939, 20.177], [6.278, 10.554, 14.902], [4.459, 2.773, 16.383], [8.387, 8.77, 15.908], [9.51, 6.915, 12.859], [0.924, 5.343, 12.507], [8.426, 4.477, 19.544], [0.511, 0.588, 13.754], [7.044, 7.051, 12.147], [6.698, 7.55, 16.772], [7.857, 9.342, 19.25], [10.304, 5.891, 16.696], [6.453, 1.11, 20.498], [0.409, 3.801, 14.654], [2.704, 6.445, 13.961], [7.111, 2.063, 15.436]]}, "run_times": ["melt and quench of 2 cells with the learned potential PET-MAD, 64 runs (165 atoms): 2,866 to 7,043 s each on 4 vCPUs (AMD EPYC, Intel Xeon).", "r²SCAN relaxation, 124 runs (165 atoms): 115 to 1,288 s each on 16 vCPUs (AMD EPYC, Intel Xeon).", "HSE06 single point, 4 runs (165 atoms): 513 to 999 s each on 16 vCPUs (AMD EPYC, Intel Xeon)."]}